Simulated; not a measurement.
{"formula": "HfPdCu", "space_group": "P4/nmm", "property": "Bader charges", "method": {"name": "r²SCAN, with Bader's analysis of the density", "program": "our DFT code", "known_error": "In our tests on over 100 crystals, our DFT code's and VASP's mean charges of an element differed by 0.01 e in the median, and by about 0.3 e at most, in perchlorates, where our DFT code's match a calculation with all the electrons."}, "notes": ["A Bader charge is not an oxidation state: in a salt it's usually smaller, and in an alloy it also counts how the atoms share the space.", "Our own script averages the atoms' charges, and gives any maximum of the density on a bond between two like atoms of a non-metal or metalloid to those atoms.", "Electrons between the atoms, as in an electride, count as an atom's unless the density has a maximum there.", "The values leave out spin–orbit coupling."], "structure": {"origin_choice": 2, "cell": {"a": 3.392, "c": 8.335}, "sites": [["Hf", "2c", 0.25, 0.25, 0.2481], ["Pd", "2c", 0.25, 0.25, 0.5968], ["Cu", "2c", 0.25, 0.25, 0.9269]], "relaxed_in": "r²SCAN", "starting_structure": "a calculated one from the Open Quantum Materials Database"}, "values": {"mean_charges_e": {"Hf": 1.68, "Pd": -1.04, "Cu": -0.64}, "mean_basin_volumes_Å3": {"Hf": 13.3, "Pd": 19.0, "Cu": 15.7}}, "ground_state": {"method": "r²SCAN", "program": "our DFT code", "energy_above_hull_meV_per_atom": 22, "magnetic_order": "none"}, "notes_on_the_results": {"notes": ["The remaining notes are on the crystal's structure and ground state.", "The crystal lies 22 meV per atom above another structure of this formula, one from Alexandria in space group I4mm."]}, "run_times": {"this_property": ["Our DFT code, r²SCAN single point with Bader charges (6 atoms, 968 k-points): 44 s on 4 vCPUs (Intel Xeon)."]}}